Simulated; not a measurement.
{"formula": "PrGa2Al2", "space_group": "I4/mmm", "property": "orbital make-up of the electronic states", "method": {"name": "r²SCAN, with Löwdin's projections of the states", "program": "our DFT code", "known_error": "In our tests on 61 crystals, our DFT code and VASP agreed within 0.05 eV on a centre and 1 point on a share nine times in ten, but another choice of orbitals often changes a share by 10 to 60% of itself, and typically moves a centre by 0.1 eV, or by 0.3 for an early metal's d and 0.7 for a metal's p."}, "notes": ["Our DFT code projects the states on free atoms' orbitals, made orthogonal by Löwdin's method, and our own script averages over energy, so counts and shares are approximate.", "A shell's centre is the mean energy of the middle 80% of its filled states, over all its element's atoms, and its marks are the means around their 10% and 90% points. Its count includes its share of the bonds, so a formally empty shell has one too.", "Energies are from the Fermi level, and states are counted down to −17 eV. A shell may have gaps between its marks, so its centre is a mean and needn't be a level. Weight in a distant band can pull a mark far out, and the centre too.", "Densities of states are of both spins, and are converged to about 5%, except beside narrow peaks and in dips. Those at the Fermi level are averaged over about 0.1 eV, so beside a steep edge they take in its tail.", "The rest of the states lies in shells that aren't named, such as most elements' outer s, or in no orbital, as between the atoms. Most metals' empty p shells aren't projected on, so their neighbours' counts and shares take in part of that weight.", "The d shell of Pr is wide enough to take in part of the neighbours' states, so its weight in the filled states and at the Fermi level can be too high.", "The remaining notes are on the crystal's structure and ground state.", "Pr is calculated as trivalent, with its 4f electrons held in the core, so their moment and levels are left out. Its PAW file is pslibrary's, regenerated with an added f projector that was set by agreement with VASP."], "values": {"filled_shells": {"Pr 5d": {"electrons_per_atom": 2.3, "centre_eV": -2.45, "lower_mark_eV": -7.0, "upper_mark_eV": -0.3}, "Ga 4s": {"electrons_per_atom": 1.0, "centre_eV": -7.14, "lower_mark_eV": -9.8, "upper_mark_eV": -1.9}, "Ga 4p": {"electrons_per_atom": 2.3, "centre_eV": -3.49, "lower_mark_eV": -7.3, "upper_mark_eV": -1.0}, "Al 3p": {"electrons_per_atom": 2.0, "centre_eV": -4.24, "lower_mark_eV": -8.8, "upper_mark_eV": -1.3}}, "states_at_the_fermi_level_per_eV_per_atom": 0.41, "mean_states_per_eV_per_atom_in_ranges_from_the_fermi_level": {"−1.5 to 0 eV": 0.31, "−0.3 to 0 eV": 0.44, "0 to 0.3 eV": 0.36, "0 to 1.5 eV": 0.44}, "shares_at_the_fermi_level_percent": {"Pr 5d": 34, "Ga 4p": 31, "Al 3p": 14, "Ga 4s": 10, "the rest": 11}, "states_at_the_fermi_level_per_eV_per_atom_of_its_element": {"Pr 5d": 0.69, "Ga 4s": 0.099, "Ga 4p": 0.32, "Al 3p": 0.15}}, "structure": {"cell": {"a": 4.216, "c": 11.159}, "sites": [["Pr", "2a", 0, 0, 0], ["Ga", "4e", 0, 0, 0.3878], ["Al", "4d", 0, 0.5, 0.25]], "relaxed_in": "r²SCAN", "starting_structure": "a calculated one from the Materials Project"}, "ground_state": {"method": "r²SCAN", "program": "our DFT code", "energy_above_hull_meV_per_atom": 1, "magnetic_order_without_4f_moments": "none"}, "notes_on_the_results": {"notes": ["Within 1.5 eV of the Fermi level the density of states, per eV and atom and averaged over about 0.1 eV, is highest (0.74) at +1.40 eV. Within 1.5 eV of the Fermi level it is lowest (0.17) at −1.05 eV."]}, "run_times": {"this_property": ["Our DFT code, r²SCAN single point with density of states (5 atoms, 9×9×9 k-mesh, 17×17×17 k-mesh for the density of states): 27 s on 4 vCPUs (AMD EPYC)."]}}